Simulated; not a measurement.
{"formula": "KGdP4O12", "space_group": "P2_1", "property": "effective masses", "method": {"name": "r²SCAN without spin–orbit coupling or phonons, as the bare bands' conductivity masses, averaged over each edge's carriers at 300 K", "program": "The DFT code and BoltzTraP2 26.3.1"}, "notes": ["A carrier's mass is the harmonic mean over directions.", "The distance to the next band is the least at one k-point, among the states within 0.1 eV of the edge.", "A density-of-states mass is that of one band with both spins which would hold as many carriers.", "Spin–orbit coupling on its heavy atoms can change the masses markedly.", "The moments are held in their order, which a real crystal may have lost at 300 K. Another order, even of nearly the same energy, can halve or double a heavy mass.", "Values are capped at 50 mₑ. A heavier mass is only rough, and the interpolation's noise can make it far too light.", "Coordinates of k are in the reciprocal axes of the conventional cell.", "The remaining notes are on the crystal's structure and ground state.", "The gap in r²SCAN is typically 20 to 30% too narrow, by our tests.", "r²SCAN can choose the wrong magnetic order, or give one to a crystal that really has none."], "caution": "Some of these results are doubtful; see the notes after them.", "values": {"electron_mass_mₑ": "over 50", "electron_masses_by_direction_mₑ": {"along b": "over 50", "at 9° from c": "over 50", "at 9° from the normal to the bc plane": "over 50"}, "electron_density_of_states_mass_mₑ": 47, "effective_density_of_conduction_states_at_300_K_per_cm3": 8e+21, "conduction_bottom_at": "Γ", "distance_to_the_next_conduction_band_of_its_spin_eV": 0.0, "distance_to_the_conduction_bottom_of_the_other_spin_eV": 1.16, "hole_mass_mₑ": 5.9, "hole_masses_by_direction_mₑ": {"along b": 3.1, "at 13° from [10−1]": 6.7, "at 18° from [101]": 26}, "hole_density_of_states_mass_mₑ": 7.4, "effective_density_of_valence_states_at_300_K_per_cm3": 5.1e+20, "valence_top_at": "zone-boundary point k = (0.5, 0, −0.5)", "distance_to_the_next_valence_band_of_its_spin_eV": 0.0, "distance_to_the_valence_top_of_the_other_spin_eV": 0.01}, "structure": {"cell": {"a": 7.262, "b": 8.377, "c": 7.925, "beta": 91.75}, "sites": [["K", "2a", 0.2321, -0.0005, 0.28], ["Gd", "2a", 0.2637, 0.3146, 0.7572], ["P", "2a", 0.0644, 0.9388, 0.9033], ["P", "2a", 0.1174, 0.5673, 0.3995], ["P", "2a", 0.4, 0.7332, 0.9003], ["P", "2a", 0.4989, 0.4642, 0.3803], ["O", "2a", 0.0299, 0.7219, 0.3519], ["O", "2a", 0.038, 0.4286, 0.278], ["O", "2a", 0.0714, 0.41, 0.9628], ["O", "2a", 0.1101, 0.5106, 0.5768], ["O", "2a", 0.1818, 0.0831, 0.9272], ["O", "2a", 0.188, 0.7823, 0.8847], ["O", "2a", 0.3261, 0.5774, 0.3431], ["O", "2a", 0.3325, 0.0656, 0.6141], ["O", "2a", 0.4147, 0.5715, 0.8252], ["O", "2a", 0.4669, 0.3634, 0.5316], ["O", "2a", 0.4701, 0.7625, 0.0763], ["O", "2a", 0.4908, 0.3575, 0.2141]], "relaxed_in": "r²SCAN", "starting_structure": "a calculated one from the Materials Project"}, "ground_state": {"method": "r²SCAN", "program": "dft", "energy_above_hull_meV_per_atom": 0, "magnetic_order": "ferromagnetic", "kind_of_order_is_decided_in_this_method": false}, "notes_on_the_results": {"notes": ["The conduction band comes within 0.02 eV of its bottom at the zone-boundary point k = (0.5, 0, −0.5) too.", "Electrons, whose edge lies at Γ: 1600 mₑ along b, 2000 at 9° from c and 3100 at 9° from the normal to the bc plane, with a harmonic mean of 2100. Their band comes within 0.02 eV of that edge at the zone-boundary point k = (0.5, 0, −0.5), where the gap counts as direct. Their density-of-states mass, that of one band with both spins which would hold as many carriers as all their valleys do, is 46.7 mₑ. At the edge's own wavevector, the next band of its spin lies 0.01 eV higher. Among the states within 0.1 eV of the edge, that vertical distance falls to zero. The other spin's edge lies about 1.16 eV higher.", "HSE06 puts a band edge in another valley, so the masses may differ from these.", "HSE06 puts the conduction bottom in the other spin, so the electrons' masses may differ from these.", "The conduction bottom is probably gadolinium's empty 4f level, as it chiefly was in 161 of the 162 similar crystals with such heavy electrons whose edges we analysed. The electrons' masses then depend strongly on where that level falls, and in one repeat a second code's was nearly three times as heavy.", "The remaining notes are on the crystal's structure and ground state.", "The magnetic order is undecided, since the lowest states are too close to rank with confidence."], "on_the_method": {"known_error": "We have no test on magnets or on bands as narrow as its electrons' and holes', whose masses depend strongly on the functional, and whose real carriers often hop as small polarons."}}, "run_times": {"this_property": ["r²SCAN single point with band energies, 8 runs (36 atoms, 96 k-points, spin-polarised): from 51 s (bands at 1 k-point) to 3.5 min (bands at 160 k-points) on 16 vCPUs (AMD EPYC), summing to 20 min.", "BoltzTraP2, band interpolation and Boltzmann transport (36 atoms, 25 bands, 377 irreducible k-points): 7 s on 4 vCPUs (AMD EPYC).", "Together these used 5.4 vCPU-hours."]}}